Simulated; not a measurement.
{"formula": "La2Cu2Zn15", "space_group": "R-3m", "property": "orbital make-up of the electronic states", "method": {"name": "r²SCAN, with Löwdin's projections of the states", "program": "our DFT code", "known_error": "In our tests on 61 crystals, our DFT code and VASP agreed within 0.05 eV on a centre and 1 point on a share nine times in ten, but another choice of orbitals often changes a share by 10 to 60% of itself, and typically moves a centre by 0.1 eV, or by 0.3 for an early metal's d and 0.7 for a metal's p."}, "notes": ["Our DFT code projects the states on free atoms' orbitals, made orthogonal by Löwdin's method, and our own script averages over energy, so counts and shares are approximate.", "A shell's centre is the mean energy of the middle 80% of its filled states, over all its element's atoms, and its marks are the means around their 10% and 90% points. Its count includes its share of the bonds, so a formally empty shell has one too.", "In our tests against measurement (in arXiv:1505.05245 and arXiv:2007.11150), r²SCAN put the d states of Zn and Cd 1.6 to 3.2 eV too high.", "Energies are from the Fermi level, and states are counted down to −12 eV, or −17 for La 5d and Zn 3d. A shell may have gaps between its marks, so its centre is a mean and needn't be a level. Weight in a distant band can pull a mark far out, and the centre too.", "Densities of states are of both spins, and are converged to about 5%, except beside narrow peaks and in dips. Those at the Fermi level are averaged over about 0.1 eV, so beside a steep edge they take in its tail.", "The d shell of La is wide enough to take in part of the neighbours' states, so its weight in the filled states and at the Fermi level can be too high.", "The f shell of La is empty in the free atom, so its count is mixed in from other states, and its weight in the filled states and at the Fermi level depends much on the projection."], "caution": "Some of these results are doubtful; see the notes after them.", "values": {"filled_shells": {"La 5d": {"electrons_per_atom": 3.3, "centre_eV": -1.99, "lower_mark_eV": -6.5, "upper_mark_eV": -0.3}, "La 4f": {"electrons_per_atom": 0.2, "centre_eV": -1.6, "lower_mark_eV": -6.0, "upper_mark_eV": -0.1}, "Cu 3d": {"electrons_per_atom": 9.8, "centre_eV": -2.94, "lower_mark_eV": -3.8, "upper_mark_eV": -2.3}, "Zn 3d": {"electrons_per_atom": 10.0, "centre_eV": -7.57, "lower_mark_eV": -8.3, "upper_mark_eV": -7.0}}, "states_at_the_fermi_level_per_eV_per_atom": 0.38, "mean_states_per_eV_per_atom_in_ranges_from_the_fermi_level": {"−1.5 to 0 eV": 0.4, "−0.3 to 0 eV": 0.38, "0 to 0.3 eV": 0.3, "0 to 1.5 eV": 0.25}, "shares_at_the_fermi_level_percent": {"La 5d": 29, "La 4f": 3, "Cu 3d": 2, "Zn 3d": 2, "the rest": 64}, "states_at_the_fermi_level_per_eV_per_atom_of_its_element": {"La 5d": 1.03, "La 4f": 0.11, "Cu 3d": 0.082, "Zn 3d": 0.008}}, "structure": {"cell": {"a": 8.953, "c": 13.164}, "sites": [["La", "6c", 0, 0, 0.3374], ["Cu", "6c", 0, 0, 0.099], ["Zn", "9d", 0.5, 0, 0.5], ["Zn", "18f", 0.2827, 0, 0], ["Zn", "18h", 0.1662, 0.8338, 0.489]], "relaxed_in": "r²SCAN", "starting_structure": "a calculated one from the Alexandria database"}, "ground_state": {"method": "r²SCAN", "program": "our DFT code", "energy_above_hull_meV_per_atom": 34, "magnetic_order": "none"}, "notes_on_the_results": {"notes": ["Within 1.5 eV of the Fermi level the density of states, per eV and atom and averaged over about 0.1 eV, is highest (0.49) at −0.85 eV. Within 1.5 eV of the Fermi level it is lowest (0.18) at +0.65 eV.", "The rest of the states lies in shells that aren't named, such as most elements' outer s, or in no orbital, as between the atoms. At the Fermi level it is so large that the named shells are a poor description. Most metals' empty p shells aren't projected on, so their neighbours' counts and shares take in part of that weight."]}, "run_times": {"this_property": ["Our DFT code, r²SCAN single point with density of states (19 atoms, 6×6×6 k-mesh, 10×10×10 k-mesh for the density of states): 48 s on 16 vCPUs (AMD EPYC)."]}}